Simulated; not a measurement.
{"title": "HF replacing OH on (*GeH)(*Si)₂Si(OH), on Si₀.₅Ge₀.₅(100), with OH on each dimer's Si and H on its Ge, on alternate sides of the row, at site 6", "sort": "exchange of an end group", "process": "chemical etching, by neutral molecules or atoms in a vacuum, with no ions, light or solvent", "equation": "(*GeH)(*Si)₂Si(OH) + HF(g) → (*GeH)(*Si)₂SiF + H₂O(g)", "notation": "A star marks an atom that is bound to the rest of the solid, a dot a dangling bond, and (g) one molecule or atom in the gas.", "surface": "Si₀.₅Ge₀.₅(100), with OH on each dimer's Si and H on its Ge, on alternate sides of the row.", "molecules": ["HF, hydrogen fluoride"], "series": [{"series": "A molecule breaks one of a surface atom's bonds (the proton's relay: none; the surface: Si₀.₅Ge₀.₅(100), with OH on each dimer's Si and H on its Ge, on alternate sides of the row; the site: 6; the bond: to OH; the atom's end groups: (OH); the atom's bonds to the solid: 3)", "what_changes": "the etchant", "here": "HF"}, {"series": "A molecule breaks one of a surface atom's bonds (the etchant: HF; the surface: Si₀.₅Ge₀.₅(100), with OH on each dimer's Si and H on its Ge, on alternate sides of the row; the site: 6; the bond: to OH; the atom's end groups: (OH); the atom's bonds to the solid: 3)", "what_changes": "the proton's relay", "here": "none"}, {"series": "A molecule breaks one of a surface atom's bonds (the etchant: HF; the proton's relay: none; the atom's end groups: (OH); the atom's bonds to the solid: 3; the kind of bond: an end group's)", "what_changes": "the surface and its site", "here": "Si₀.₅Ge₀.₅(100), with OH on each dimer's Si and H on its Ge, on alternate sides of the row; site 6; (*GeH)(*Si)₂Si(OH); bond to OH"}], "method": {"slab": "The slab was cut from the bulk crystal, with 7 atomic layers and an H-capped back. The lowest 2 layers and their H are held. The best arrangements from annealing with the learned potential PET-MAD-S were at most 0.01 eV lower in DFT. For this record DFT relaxed all but the 32 held atoms of the slab's 84 (Ge₂₈Si₂₈H₂₄O₄), in a periodic cell of 11.07 by 11.07 Å at 90° (1.22 nm²) that is 25 Å high. The cell's sides and the held atoms' places were set beforehand, with our DFT code, another plane-wave PAW code.", "dft": "Plane-wave PAW DFT in VASP 6.6.1, with a cutoff of 500 eV, a 2×2 mesh of k-points shifted from Γ by 0.5 and 0.5 of a step, Gaussian smearing of 0.01 eV and a dipole correction. Each gas is one molecule in a box, at the same cutoff. The PAW datasets are VASP's F_GW_new, Ge_GW, H_GW, O_GW_new and Si, whose projectors are applied in real space on slabs. Structures were converged on r²SCAN+rVV10's own forces, to 0.03 eV/Å unless a doubt says otherwise, by our optimiser, in which a learned potential only chooses the next point. Each energy is then a single point from a fresh start, with its total moment held at a whole number. Where a closed shell on a slab had orbitals that polarise easily, or a narrow gap, a start with opposed moments was tried too, and a triplet if that won, if the gap was narrow or, in r²SCAN+rVV10, if one atom had filled and empty levels close together. A molecule with a small gap was tried at other total moments. Other methods began from r²SCAN+rVV10's moments, and on a slab kept an open shell's total. The lowest state is given, and that search can miss a lower one. The values in HSE06-D3(BJ), rev-vdW-DF2 and RPBE are such single points on r²SCAN+rVV10's structures, and not those methods' own minima or saddles. RPBE has no dispersion term, so can put a state that dispersion binds, as it does a large adsorbed molecule, far too high. Short launches in RPBE start each run, seed its spins, and print the charges of r²SCAN+rVV10's orbitals, which they then hold still. Their energies and forces, of which VASP can warn, aren't used. HSE06's exact exchange is on VASP's coarser grid (PRECFOCK = Fast), which by an estimate puts about 1% of such cases off by 0.02 to 0.05 eV, or over 10% of a small value.", "search": "Paths were searched with the potential PET-MAD (PET-MAD-S 1.6, learned from r²SCAN without spin), with D3(BJ) added. From 1 choice of reacting atoms it relaxed 179 poses with the bonds half made, tried to climb from 26 of them to saddles, and drove the bonds from 16 other starts, and found 42 paths, repeats included. 3 of the lowest paths were then tried in DFT. The record gives one that runs downhill from the gas if there is one, and otherwise the lowest, preferring those without side reactions. Each saddle has a negative curvature in DFT, and was followed down on both sides. A lower path, or another reaction altogether, may exist. Any barrier between the gas and the path's start wasn't searched for in DFT. Beside those counts, a second search from 37 new starts, with another learned potential, offered DFT one further path. The path that is given came from it. The lowest product was also sought by a second search, from new starts.", "clusters": "A value “on a cluster” is the slab's in HSE06-D3(BJ), plus the named method's less HSE06-D3(BJ)'s on H11FGeOSi3, which is cut from each structure around the reacting atoms, with H on its 8 cut bonds. A gas is its own cluster. Those runs are PySCF's, all-electron and scalar-relativistic (X2C), with density fitting and no counterpoise correction. The functionals are in x2c-TZVPPall with added diffuse functions, and the VV10 and rVV10 terms are evaluated on densities that were converged without them. CCSD(T) is on restricted Hartree–Fock orbitals in x2c-TZVPPall, with a frozen core, and without the empty natural orbitals that MP2 and HSE06 hardly fill. MP2 adds those orbitals and the step to x2c-QZVPPall with diffuse functions, without extrapolating. Whatever the cluster leaves out, such as most of a molecule's binding by dispersion, stays the hybrid's. As a test of the cut, the change from r²SCAN+rVV10 to HSE06-D3(BJ) in the barrier differs by 0.02 eV between cluster and slab, or 1% of that value. In six steps of deposition, ωB97M-V's values on a cluster lay a mean 0.07 eV (6%) from its values on the whole slab in our DFT code, mostly binding more, and 0.19 eV (25%) for one adsorption.", "zero_point_terms": "They are harmonic, from the vibrations of 9 atoms at and around the reacting bonds, with all the others held. DFT's are from central differences of 0.03 Å, which soften the turning of an X–H, so that a free H₂'s or HF's reads up to about 200i cm⁻¹. "}, "known_errors": ["Where 17 saddles from the same search were set against experiments, mostly for small molecules on silicon and metals, r²SCAN+rVV10's energy from the gas was off by 0.38 eV on average (70% of their mean size), and too low in 16. Against seven measured activation energies of eliminations from silanes, halodisilanes and germanes in the gas, r²SCAN+rVV10 with zero-point terms was off by 0.18 eV on average (8%), and missed our mark on the changes between like reactions (0.28 eV off, or about 100% of their mean size). On those molecules ωB97M-V (7%) and CCSD(T) (5%) met our marks. The highest step of one atom's removal didn't predict the measured activation energies of eight whole etches of Si and SiO₂, and missed our mark. Three of those, all by halogens or their atoms, had a stage for which no path to a stable product was found, and the other five were off by 0.8 eV on average (about 80%). These checks, and any counts of repeated searches, are from calculations in our DFT code, another code. The quickest 26 of 28 steps that were searched afresh in both codes had the same sort of outcome, though in one a search found only a part of the path. Their r²SCAN+rVV10 barriers and other energies differed by a mean 0.018 eV (under 2%), and by at most 0.05 eV but for two reaction energies (0.13 and 0.28 eV), whose searches probably found different products. The other 2 weren't compared.", "In a random 44 steps with a whole barrier, a harder search from another seed moved that by a mean 0.04 eV (3%), and lowered no highest saddle by over 0.05 eV, but in two it found only a barrier 0.3 or 0.5 eV (5 or 48%) higher. Of eight with a partial or stray path, it lowered one by 1.05 eV (75% of those barriers' mean). Of 11 with no barrier, it gave a saddle in one. ", "Energies are electronic ones, extrapolated to no smearing, with no zero-point, thermal or entropy terms and no spin–orbit coupling. They hold for this slab and coverage, and the slab's size wasn't varied for this case."], "doubts": ["The alloy is one random arrangement, with each layer half Ge and every dimer Si–Ge, whereas Ge gathers at a real face."], "reacting_bonds": {"mechanism_searched": "The reacting Si atom gains F, and the O atom from which it parts gains H.", "site_and_mechanism": "directly", "bonds_to_form": ["Si55–F85", "O82–H86"], "bonds_to_break": ["F85–H86", "Si55–O82"]}, "outcome": "One saddle was found on the path.", "values": [{"quantity": "barrier", "definition": "The energy of the saddle less that of the adsorbed complex. The path itself starts 0.07 eV above the latter, and no barrier between those two was calculated.", "eV": {"r²SCAN+rVV10": 1.13, "CCSD(T) on a cluster": 1.31, "HSE06-D3(BJ)": 1.21, "rev-vdW-DF2": 1.03, "RPBE": 1.13, "ωB97M-V on a cluster": 1.17}, "agreement": "The slab's 3 methods with dispersion span 0.18 eV, or 16% of r²SCAN+rVV10's value.", "zero_point_term_to_add_eV": {"r²SCAN+rVV10": -0.01}}, {"quantity": "saddle's energy from the gas", "definition": "The energy of the saddle less that of the reactants apart. It's negative where the saddle lies below the gas's level.", "eV": {"r²SCAN+rVV10": 0.42, "CCSD(T) on a cluster": 0.71, "HSE06-D3(BJ)": 0.57, "rev-vdW-DF2": 0.37, "RPBE": 0.78, "ωB97M-V on a cluster": 0.54}, "agreement": "The slab's 3 methods with dispersion agree on the sign, and span 0.20 eV, or 48% of r²SCAN+rVV10's value. RPBE, without dispersion, has the same sign as r²SCAN+rVV10.", "zero_point_term_to_add_eV": {"r²SCAN+rVV10": 0.07}}, {"quantity": "reverse barrier", "definition": "The energy of the saddle less that of the path's end.", "eV": {"r²SCAN+rVV10": 1.29, "CCSD(T) on a cluster": 1.5, "HSE06-D3(BJ)": 1.33, "rev-vdW-DF2": 1.17, "RPBE": 1.2, "ωB97M-V on a cluster": 1.36}, "agreement": "The slab's 3 methods with dispersion span 0.16 eV, or 12% of r²SCAN+rVV10's value.", "zero_point_term_to_add_eV": {"r²SCAN+rVV10": -0.04}}, {"quantity": "adsorption energy", "definition": "The energy of the adsorbed complex less that of the reactants apart. It's negative where the gas binds, before it reacts. Only places near the reacting sites were searched.", "eV": {"r²SCAN+rVV10": -0.7, "CCSD(T) on a cluster": -0.6, "HSE06-D3(BJ)": -0.64, "rev-vdW-DF2": -0.67, "RPBE": -0.34, "ωB97M-V on a cluster": -0.63}, "agreement": "The slab's 3 methods with dispersion agree on the sign, and span 0.06 eV, or 9% of r²SCAN+rVV10's value. RPBE, without dispersion, has the same sign as r²SCAN+rVV10.", "zero_point_term_to_add_eV": {"r²SCAN+rVV10": 0.08}}, {"quantity": "reaction energy", "definition": "The energy of the products apart less that of the reactants apart. It's negative where the step releases energy. The surface after was relaxed from this path's end, and may not be in its lowest form.", "eV": {"r²SCAN+rVV10": -0.4, "CCSD(T) on a cluster": -0.37, "HSE06-D3(BJ)": -0.35, "rev-vdW-DF2": -0.37, "RPBE": -0.45, "ωB97M-V on a cluster": -0.39}, "agreement": "The slab's 3 methods with dispersion agree on the sign, and span 0.05 eV, or 13% of r²SCAN+rVV10's value. RPBE, without dispersion, has the same sign as r²SCAN+rVV10.", "zero_point_term_to_add_eV": {"r²SCAN+rVV10": 0.02}}, {"quantity": "reaction energy before anything leaves", "definition": "The energy of the path's end less that of the reactants apart.", "eV": {"r²SCAN+rVV10": -0.86, "CCSD(T) on a cluster": -0.79, "HSE06-D3(BJ)": -0.76, "rev-vdW-DF2": -0.8, "RPBE": -0.42, "ωB97M-V on a cluster": -0.82}, "agreement": "The slab's 3 methods with dispersion agree on the sign, and span 0.10 eV, or 12% of r²SCAN+rVV10's value. RPBE, without dispersion, has the same sign as r²SCAN+rVV10.", "zero_point_term_to_add_eV": {"r²SCAN+rVV10": 0.1}}, {"quantity": "desorption energy of what leaves", "definition": "The energy of the products apart less that of the path's end. It includes the surface's relaxation afterwards, and no barrier to it was searched for.", "eV": {"r²SCAN+rVV10": 0.47, "CCSD(T) on a cluster": 0.42, "HSE06-D3(BJ)": 0.41, "rev-vdW-DF2": 0.43, "RPBE": -0.03, "ωB97M-V on a cluster": 0.44}, "agreement": "The slab's 3 methods with dispersion agree on the sign, and span 0.06 eV, or 13% of r²SCAN+rVV10's value.", "zero_point_term_to_add_eV": {"r²SCAN+rVV10": -0.08}}], "rate_constants": {"about": "log₁₀ of rates in s⁻¹ over one saddle at one site, by harmonic transition-state theory. Each takes its method's energies, and r²SCAN+rVV10's quantum vibrations of the atoms that the zero-point terms cover, with those under 50 cm⁻¹ raised to that. The spread is that of the methods with dispersion. It isn't the whole error, since tunnelling, other paths, anharmonic motion and the other atoms' entropy are left out. None is given where a barrier is too low for the theory, or from a molecule that the method binds by under 3kT. They haven't been checked against measurements, and aren't rates of growth or etching.", "tables": [{"of": "From the gas over the saddle. It's for a free site and an ideal gas at 1 Torr, and holds while adsorbed molecules mostly desorb again. None is given where they would mostly fill the site.", "rates": [{"celsius": 25, "log10_per_second": {"r²SCAN+rVV10": null, "CCSD(T) on a cluster": -10.3, "HSE06-D3(BJ)": null, "rev-vdW-DF2": null, "RPBE": -11.5, "ωB97M-V on a cluster": -7.5}}, {"celsius": 250, "log10_per_second": {"r²SCAN+rVV10": -2.2, "CCSD(T) on a cluster": -5.0, "HSE06-D3(BJ)": -3.6, "rev-vdW-DF2": -1.7, "RPBE": -5.7, "ωB97M-V on a cluster": -3.3}, "spread_in_decades": 3.3}, {"celsius": 600, "log10_per_second": {"r²SCAN+rVV10": -0.4, "CCSD(T) on a cluster": -2.1, "HSE06-D3(BJ)": -1.3, "rev-vdW-DF2": -0.1, "RPBE": -2.5, "ωB97M-V on a cluster": -1.1}, "spread_in_decades": 2.0}]}, {"of": "From the adsorbed complex over the saddle. The molecule can desorb instead, so this doesn't rank gases by how readily they react.", "rates": [{"celsius": 25, "log10_per_second": {"r²SCAN+rVV10": -6.7, "CCSD(T) on a cluster": -9.8, "HSE06-D3(BJ)": -8.1, "rev-vdW-DF2": -5.1, "RPBE": -6.7, "ωB97M-V on a cluster": -7.4}, "spread_in_decades": 4.7}, {"celsius": 250, "log10_per_second": {"r²SCAN+rVV10": 1.3, "CCSD(T) on a cluster": -0.4, "HSE06-D3(BJ)": 0.5, "rev-vdW-DF2": 2.2, "RPBE": 1.3, "ωB97M-V on a cluster": 0.9}, "spread_in_decades": 2.6}, {"celsius": 600, "log10_per_second": {"r²SCAN+rVV10": 5.6, "CCSD(T) on a cluster": 4.5, "HSE06-D3(BJ)": 5.1, "rev-vdW-DF2": 6.1, "RPBE": 5.6, "ωB97M-V on a cluster": 5.3}, "spread_in_decades": 1.6}]}, {"of": "Backwards from the path's end over the saddle. The molecule can desorb instead, so this doesn't rank gases by how readily they react.", "rates": [{"celsius": 25, "log10_per_second": {"r²SCAN+rVV10": -9.0, "CCSD(T) on a cluster": -12.6, "HSE06-D3(BJ)": -9.8, "rev-vdW-DF2": -7.0, "RPBE": null, "ωB97M-V on a cluster": -10.3}, "spread_in_decades": 5.6}, {"celsius": 250, "log10_per_second": {"r²SCAN+rVV10": -0.1, "CCSD(T) on a cluster": -2.1, "HSE06-D3(BJ)": -0.5, "rev-vdW-DF2": 1.1, "RPBE": null, "ωB97M-V on a cluster": -0.8}, "spread_in_decades": 3.2}, {"celsius": 600, "log10_per_second": {"r²SCAN+rVV10": 4.6, "CCSD(T) on a cluster": 3.4, "HSE06-D3(BJ)": 4.3, "rev-vdW-DF2": 5.3, "RPBE": null, "ωB97M-V on a cluster": 4.2}, "spread_in_decades": 1.9}]}]}, "notes": ["A separate search over sites and conformers found no product of this equation alone that lies more than 0.05 eV below this path's."], "states": {"about": "All of these are r²SCAN+rVV10's, unless a key names another method. An atom's number is its place in the cell, and a bonded neighbour is any atom within about 1.3 times the sum of the covalent radii, which at a saddle can be a mere contact. Energies count from the surface before the step, with any arriving gas far away. An imaginary wavenumber is from DFT's curvature along a direction that the optimiser's model gave, so its size is roughly a lower limit. Stiff vibrations are the harmonic ones above 1300 cm⁻¹, of the atoms around the reacting bonds alone. A slab's gap and edges are those of the whole thin slab at its k-points, surface states and underside included, so they aren't the material's own. Those points omit Γ, so they can overstate even the slab's gap, and serve only to compare states. Where a molecule has no bound empty level, its LUMO is a state of its box. The dipole is the whole cell's, and is positive where its positive end is on top. Bader's charges are left out where their basins were doubtful, and on a slab with covalent bonds between like atoms, where their signs can mislead. Hirshfeld's are on another scale, and are usually several times smaller. ", "in_order": [{"state": "the surface before the step", "is": "a minimum", "lengths_Å": {"Si55–O82": 1.66}, "stiff_vibrations_per_cm": [2067, 3799], "bonded_neighbours_Å": {"Si55": "O82 1.66, Si47 2.35, Si48 2.36, Ge54 2.47", "O82": "H83 0.96, Si55 1.66"}, "hirshfeld_charges_e": {"Si55": 0.17, "O82": -0.3}, "gap_eV": {"r²SCAN+rVV10": 1.49, "HSE06-D3(BJ)": 1.89}, "band_edges_from_the_vacuum_eV": {"r²SCAN+rVV10": {"highest_filled": -4.73, "lowest_empty": -3.24}, "HSE06-D3(BJ)": {"highest_filled": -4.99, "lowest_empty": -3.1}}, "dipole_e_Å": 0.22}, {"state": "the arriving gas", "is": "a molecule of HF", "lengths_Å": {"F85–H86": 0.92}, "stiff_vibrations_per_cm": [4055], "bonded_neighbours_Å": {"F85": "H86 0.92", "H86": "F85 0.92"}, "hirshfeld_charges_e": {"F85": -0.22, "H86": 0.22}, "homo_lumo_gap_eV": {"r²SCAN+rVV10": 9.72, "HSE06-D3(BJ)": 10.73}}, {"state": "the adsorbed complex", "is": "a minimum off the path, the lowest that was found with the gas whole, which may lie at another site", "energy_eV": -0.7, "lengths_Å": {"F85–H86": 0.96, "H86–O82": 1.59, "F85–H77": 1.98}, "stiff_vibrations_per_cm": [2069, 3195, 3775], "bonded_neighbours_Å": {"H77": "O76 0.97", "O82": "H83 0.96, Si55 1.70", "F85": "H86 0.96", "H86": "F85 0.96"}, "hirshfeld_charges_e": {"H77": 0.14, "O82": -0.24, "F85": -0.2, "H86": 0.13}, "gap_eV": {"r²SCAN+rVV10": 1.46, "HSE06-D3(BJ)": 1.86}, "dipole_e_Å": 0.13}, {"state": "the path's start", "is": "a minimum", "energy_eV": -0.63, "lengths_Å": {"Si55–F85": 3.39, "O82–H86": 1.63, "F85–H86": 0.96, "Si55–O82": 1.7}}, {"state": "the saddle", "is": "a saddle", "energy_eV": 0.42, "lengths_Å": {"Si55–F85": 2.08, "O82–H86": 1.05, "F85–H86": 1.39, "Si55–O82": 1.86}, "angles_deg": {"H86–F85–Si55": 71, "O82–Si55–F85": 68, "F85–H86–O82": 131, "Si55–O82–H86": 88}, "imaginary_wavenumber_per_cm": 387, "stiff_vibrations_per_cm": [1349, 2090, 2481, 3671], "bonded_neighbours_Å": {"Si55": "O82 1.86, F85 2.08, Si47 2.35, Si48 2.42, Ge54 2.45", "O82": "H83 0.97, H86 1.05, Si55 1.86", "F85": "Si55 2.08", "H86": "O82 1.05"}, "hirshfeld_charges_e": {"Si55": 0.17, "O82": -0.16, "F85": -0.26, "H86": 0.14}, "gap_eV": {"r²SCAN+rVV10": 1.5, "HSE06-D3(BJ)": 1.9}, "dipole_e_Å": 0.31}, {"state": "the path's end", "is": "a minimum", "energy_eV": -0.86, "lengths_Å": {"Si55–F85": 1.63, "O82–H86": 0.96, "F85–H86": 2.14, "Si55–O82": 3.45}, "stiff_vibrations_per_cm": [1595, 2071, 3647, 3813], "bonded_neighbours_Å": {"Si55": "F85 1.63, Si47 2.35, Si48 2.36, Ge54 2.46", "O82": "H86 0.96, H83 0.97", "F85": "Si55 1.63", "H86": "O82 0.96"}, "hirshfeld_charges_e": {"Si55": 0.18, "O82": -0.27, "F85": -0.19, "H86": 0.13}, "gap_eV": {"r²SCAN+rVV10": 1.47, "HSE06-D3(BJ)": 1.87}, "dipole_e_Å": 0.28}, {"state": "the surface after the step", "is": "a minimum", "lengths_Å": {"Si55–F85": 1.62}, "stiff_vibrations_per_cm": [2080], "bonded_neighbours_Å": {"Si55": "F85 1.62, Si47 2.35, Si48 2.36, Ge54 2.46", "F85": "Si55 1.62"}, "hirshfeld_charges_e": {"Si55": 0.18, "F85": -0.2}, "gap_eV": {"r²SCAN+rVV10": 1.48, "HSE06-D3(BJ)": 1.89}, "band_edges_from_the_vacuum_eV": {"r²SCAN+rVV10": {"highest_filled": -4.91, "lowest_empty": -3.42}, "HSE06-D3(BJ)": {"highest_filled": -5.17, "lowest_empty": -3.29}}, "dipole_e_Å": 0.09}, {"state": "the leaving gas", "is": "a molecule of H₂O", "lengths_Å": {"O82–H86": 0.96}, "stiff_vibrations_per_cm": [1629, 3779, 3882], "bonded_neighbours_Å": {"O82": "H86 0.96, H83 0.96", "H86": "O82 0.96"}, "hirshfeld_charges_e": {"O82": -0.31, "H86": 0.15}, "homo_lumo_gap_eV": {"r²SCAN+rVV10": 7.2, "HSE06-D3(BJ)": 7.96}}]}, "structures": {"about": "Positions in Å of the reacting groups and the atoms that hold them, with the vacuum along +z. The minima and saddles are r²SCAN+rVV10's. The slab is periodic in its plane, so two bonded atoms may be printed a cell apart.", "the path's start": "Si47 -1.31 9.61 13.91; Si48 1.45 12.36 13.84; Ge54 2.29 8.85 15.11; Si55 0.52 10.56 15.04; O82 0.07 10.87 16.65; H83 0.60 11.52 17.12; F85 -0.13 8.51 17.66; H86 -0.07 9.42 17.38", "the saddle": "Si47 -1.33 9.62 13.94; Si48 1.42 12.29 13.83; Ge54 2.34 8.86 15.13; Si55 0.50 10.47 15.14; O82 0.18 11.51 16.64; H83 0.91 12.09 16.91; F85 -0.07 9.31 16.77; H86 0.05 10.62 17.19", "the path's end": "Si47 -1.30 9.61 13.93; Si48 1.46 12.37 13.86; Ge54 2.29 8.85 15.12; Si55 0.52 10.57 15.06; O82 -0.02 13.76 16.25; H83 -0.01 14.61 16.71; F85 0.16 10.96 16.60; H86 0.01 13.07 16.92"}, "run_times": ["search for the step's paths with the learned potential PET-MAD and D3(BJ) (86 atoms): 1,277 s on 16 vCPUs (AMD EPYC).", "starts for a second search with the learned potential PET-MAD and D3(BJ) (86 atoms): 376 s on 8 vCPUs (AMD EPYC).", "searches for saddles and their ends with a learned potential, and not DFT (86 atoms): 36 s on one shared H100.", "single points on a second search's paths with the learned potential PET-MAD and D3(BJ) (86 atoms): 29 s on 4 vCPUs (Intel Xeon).", "search for the lowest product with the learned potential PET-MAD and D3(BJ) (86 atoms): 137 s on 16 vCPUs (AMD EPYC).", "first guesses at the step's saddles with the learned potential PET-MAD and D3(BJ) (86 atoms): 191 s on 16 vCPUs (Intel Xeon).", "relaxations with a learned potential, and not DFT (83 atoms): 16 s on one shared H100.", "checks of the proposed structures with the learned potential PET-MAD and D3(BJ) (86 atoms): 29 s on 8 vCPUs (AMD EPYC).", "single points of a molecule or a capped cluster in HSE06-D3(BJ), ωB97M-V, r²SCAN+rVV10, in a triple-zeta basis, in PySCF, 7 runs (2 to 17 atoms): 10 to 148 s each on 8 vCPUs (AMD EPYC, Intel Xeon).", "CCSD(T) of a molecule or a capped cluster in a triple-zeta basis, with MP2 in a quadruple-zeta one, in PySCF, 4 runs (2 to 15 atoms): 7 to 217 s each on 8 vCPUs (AMD EPYC, Intel Xeon).", "CCSD(T) of a molecule or a capped cluster in a triple-zeta basis, with MP2 in a quadruple-zeta one, in PySCF, 3 runs (17 atoms): 301 to 392 s each on 16 vCPUs (AMD EPYC, Intel Xeon)."]}